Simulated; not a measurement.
{"formula": "Mg4TiN4", "space_group": "P-1", "property": "point defect", "of": {"defect": "interstitial Ti"}, "method": {"name": "r²SCAN supercell at one k-point, searched from several starting structures in PBEsol, relaxed in VASP, given its energies by single points in our DFT code, corrected for its size, and set against HSE06's band edges", "program": "VASP 6.6.1 for the supercells' structures, with our DFT code for their energies, our DFT code for the band edges and the permittivity, and pydefect 0.10.1 for the correction", "known_error": "This sort of defect wasn't checked systematically, but donors' levels deeper than 0.1 eV were 0.4 eV from measured ones on average, and anion vacancies' 0.6 eV; formation energies were 0.5 eV off for Schottky and Frenkel pairs, nearly all in halides, and a like calculation of neutral oxygen vacancies was 0.8 eV off. All those tests but the oxygen vacancies' had VASP's energies for the supercells, and not our DFT code's. The cells weren't relaxed again in our DFT code, which would usually change the energies only slightly."}, "notes": ["Charges from +4 to +2 were calculated, in a supercell of 72 atoms whose images lie 10.2 Å apart. There, at one mean-value k-point, away from Γ, VASP relaxed 24 defect structures with PBEsol, and then, with r²SCAN, the best at each charge that the defect held. A relaxation stops, often at its first step in the second functional, once it is predicted to gain under 4 meV more in the first or 8 meV in the second, and that gain is counted. One that runs out of steps may have up to 50 meV left. The size correction (after Kumagai and Oba) uses a static permittivity of 11.7 to 13.0 by axis.", "Aligned by the mean electrostatic potential, HSE06's valence-band top lies 0.58 eV below r²SCAN's, and its conduction-band bottom 0.01 eV below r²SCAN's, whose gap is 2.22 eV with the supercell's settings. Unless it is said below, a deep level stays put while those edges move, so its depth changes by that edge's shift.", "The remaining notes are on the crystal's structure and ground state.", "The gap in r²SCAN is typically 20 to 30% too narrow, by our tests."], "caution": "Some of these results are doubtful; see the notes after them.", "values": {"host_band_gap_eV": 2.78, "stable_charges": [4, 3, 2, 1], "further_charges_may_be_stable": true, "transition_levels": [{"charges": "+4/+3", "above_valence_band_eV": 1.19, "below_conduction_band_eV": 1.59}, {"charges": "+3/+2", "above_valence_band_eV": 1.88, "below_conduction_band_eV": 0.91}, {"charges": "+2/+1", "above_valence_band_eV": null, "below_conduction_band_eV": null}], "formation_energy_with_fermi_level_at_valence_band_top_eV": {"+4": -3.05, "+3": -1.86, "+2": 0.02, "+1": null}, "formation_energy_with_fermi_level_in_mid_gap_eV": 2.32, "growth_for_these_energies": {"favours_the_defect": "most", "chemical_potentials_from_elements_at_0_K_eV": {"Ti": -1.65}, "in_equilibrium_with": ["the phases into which the crystal would decompose, in its place", "elemental Mg", "solid Mg₃N₂ from the Materials Project", "solid MgTiN₂ from the Materials Project"]}, "opposite_growth": {"chemical_potentials_from_elements_at_0_K_eV": {"Ti": -3.35}, "in_equilibrium_with": ["the phases into which the crystal would decompose, in its place", "N₂ gas at 1000 K and 1 bar", "solid Mg₃N₂ from the Materials Project", "solid MgTiN₂ from the Materials Project"], "adds_to_formation_energy_eV": 1.7}, "unpaired_electrons": {"+4": 0, "+3": 1, "+2": 0}}, "structure": {"cell": {"a": 5.424, "b": 5.443, "c": 8.218, "alpha": 70.68, "beta": 83.59, "gamma": 68.87}, "sites": [["Mg", "2i", 0.2267, 0.3235, 0.2957], ["Mg", "2i", 0.2366, 0.5549, 0.9259], ["Mg", "2i", 0.242, 0.9793, 0.0867], ["Mg", "2i", 0.2548, 0.7401, 0.5028], ["Ti", "2i", 0.2222, 0.1072, 0.7301], ["N", "2i", 0.0063, 0.9148, 0.696], ["N", "2i", 0.01, 0.309, 0.8792], ["N", "2i", 0.3404, 0.3196, 0.5267], ["N", "2i", 0.4929, 0.8088, 0.8915]], "relaxed_in": "r²SCAN", "starting_structure": "a calculated one from the Materials Project"}, "ground_state": {"method": "r²SCAN", "program": "our DFT code", "energy_above_hull_meV_per_atom": 34, "magnetic_order": "none"}, "notes_on_the_results": {"notes": ["The formation energies and levels are from single points in our DFT code with r²SCAN, at the same k-point, on the structures that VASP relaxed: the perfect cell's and the defect's at charges of +4, +3 and +2. The elements' energies are our DFT code's too, as the chemical potentials are. The structures, the spins, the orbitals that decide which states count, the band masses and the relaxation that follows a capture are VASP's. So are r²SCAN's own gap and band edges above.", "The level (+2/+1) isn't settled: at a charge of +1, its electron might trap itself in so polar a crystal, and no distortion that would trap it was calculated. It isn't known whether the defect can turn negative.", "At a charge of +4, it has 4 N at 1.89 to 1.98 Å, and one Mg atom has moved 2.4 Å away from it. At a charge of +3, with one unpaired electron and 73% of the atoms' spin on one Ti, it has 4 N at 1.89 to 2.26 Å, and one Mg atom has moved 3.1 Å away from it. At a charge of +2, it has 2 N at 1.87 to 1.91 Å, and one Mg atom has moved 3.1 Å away from it.", "These energies put the crystal 34 meV per atom above its competing phases of other formulas, so it is taken as level with them, which narrows the chemical potentials' range or fixes them. From its element at 0 K, whatever else that would form, it costs 1.65 eV less.", "At a charge of +4 the defect can capture an electron from the conduction-band bottom, which frees 1.59 eV. Its luminescence isn't settled, since with the atoms held the charge of +3 didn't stay on the defect, so these numbers are only for information. The atoms then move, and give 0.98 eV to phonons, so the emission peaks at 0.61 eV. Of that relaxation, 0.10 eV is the correction for the cell's size, mostly for the ions' polarisation beyond it. The motion and its forces are only those within the cell. By the forces that set off that motion, the phonons' mean energy is 15 meV, and so the Huang–Rhys factor is 64. That makes the band 0.29 eV wide at half its height in the cold, and 0.54 eV at 300 K. The two states' parabolas cross 0.10 eV up, which is the classical barrier to capture without light. Any error in HSE06's gap passes into these energies.", "Where Ti has a partly filled d or f shell, its levels are less sure, since r²SCAN misplaces such a shell. At charges of +4 and +2, nine of the structures began with this Ti exchanged with a nearby Mg. Low-lying results were relaxed at neighbouring charges too. The promising ones were relaxed with r²SCAN too, and were to count only where they lay over 0.05 eV below the best other structure. In VASP's runs with r²SCAN, those led to a lower structure than the rest of the search did, by 0.58 eV at +3 and 0.73 eV at +2. At +3 and +2 this Ti has taken the place of one Mg, and lies 0.11 to 0.22 Å from that site. So the defect is there really Ti on Mg's site, with an interstitial Mg 3.26 to 3.35 Å away. At +3 that Mg has 4 N at 1.98 to 2.39 Å and 1 Mg at 2.42 Å. No barrier between the forms was calculated, so a higher one may persist, with other levels. With a shallow or a trapped carrier, the defect keeps the form that it has at the charge which binds that carrier. Once this Ti has the site of one Mg, and that atom lies about 4.2 Å away or more, the two are taken as separate defects, and aren't counted here. In PBEsol such a pair lies below the structure that is counted, by about 0.1 eV at +4, with the Mg 4.4 Å away. So there, and perhaps at other charges, the defect is only metastable. Once it has parted, its energies, levels and stable charges would be those two defects', and not these.", "These further numbers aren't settled. With a calculated band mass of 0.48 free-electron masses, a hydrogen-like model would bind the electron at a charge of +1 by roughly 0.17 eV.", "Whether a charge more negative than +1 is stable isn't known, since that turns on an energy that this method can't give.", "These numbers aren't settled, and are only for information. With the Fermi level at the valence-band top, the formation energy came out at 2.63 eV or less at a charge of +1 and 5.37 eV or less at 0. A bound isn't a run's energy, but that of the next charge with a weakly bound carrier added.", "N₂ is taken as no richer than at 1000 K and 1 bar, and all else is at 0 K. With the Fermi level less than 0.76 eV above the valence-band top its energy is below zero, so it would form until it had pushed the Fermi level back.", "The size correction reaches 3.2 eV, so the energy at a charge of +4 and +3 is less sure. Each charge's spin was chosen at a k-point that splits degenerate levels, and in PBEsol unless another came close there, so a higher one may be the true one. Only its likeliest places were calculated, so a lower one may have been missed. At a charge of +4 it has pushed one Mg so far that it may have taken that atom's site, and left that atom as the interstitial. The two may then cost less apart. Only the nearest neighbours are listed, so longer bonds may be left out. HSE06 often makes so wide a gap too narrow, by a few tenths of an eV or, in the widest, by over 2 eV, so levels may lie further from one edge or both than is given, and one just inside the true gap may be missed. The edges' error also passes into the formation energies of charged states, and of those with a shallow or localised carrier."]}, "run_times": {"this_property": ["Our DFT code, r²SCAN single point (18 atoms, 60 k-points): 14 s on 4 vCPUs (Intel Xeon 6975P-C).", "Our DFT code, HSE06 single point with band energies (18 atoms, 60 k-points, bands at 1 k-point): 93 s on 16 vCPUs (Intel Xeon).", "Our DFT code, r²SCAN single point with band energies (18 atoms, 120 k-points, bands at 4 k-points): 26 s on 4 vCPUs (Intel Xeon Platinum 8488C).", "Our DFT code, r²SCAN DFPT Γ-point phonons, permittivity and Born charges with their ground state (18 atoms, 75 k-points, further k-points of its own for the field's response): 61 s on 16 vCPUs (AMD EPYC).", "pydefect, finite-size charge corrections, 35 runs: 2 to 5 s each on 4 vCPUs, summing to 1.8 min.", "Our DFT code, r²SCAN single point, 4 runs (1 k-point): from 17 s (72 atoms) to 70 s (73 atoms, spin-polarised, charged cell) on 4 vCPUs (Intel Xeon), summing to 2.9 min.", "Its runs, timed or not, include those on the perfect crystal, and any on an element, but not those behind its hull of competing phases."]}}